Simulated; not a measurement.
{"pair": "P–Lu", "atomic_numbers": [15, 71], "series": ["Short-range repulsion between P and another atom", "Short-range repulsion between Lu and another atom"], "about": "The energy of two neutral atoms as they're pushed together, over that of the separate atoms in the same method. It sets how an ion scatters and slows in plasma etching, sputtering and implantation. Each value is that of the lowest electronic state found with the nuclei at rest. A real collision can be too fast to stay in that state, and can eject electrons, and in a solid the neighbours change the last few eV.", "method": "All-electron calculations in PySCF, spin-unrestricted, with scalar relativity (spin-free X2C), Gaussian nuclei, density fitting and no spin–orbit coupling. The basis is Dyall's uncontracted all-electron triple-zeta one, to which we added even-tempered diffuse functions, and d and f functions in its gaps. It has no counterpoise correction. Of the functionals, r²SCAN is the main one, and only ωB97M-V has a term for dispersion.", "search": "At each distance r²SCAN searched the spins and the numbers of filled σ, π, δ and φ orbitals, in the like double-zeta basis, with real orbitals and the symmetry C2v. It moved one electron at a time, tried the neighbouring distances' configurations and orbitals, and tried opposite spins on the two atoms. The other methods ranked up to twelve of its configurations within 2 eV of its lowest, in that basis. Its own lowest few and each of theirs were then run in the triple-zeta basis, where each method gives its lowest. They all start from r²SCAN's orbitals, so they can miss a state that it puts higher or lacks, as where Hartree–Fock would part the two spins further, or slide into another of the same symmetry. No solution's stability was tested, so one may be a saddle point, and too high. For each free atom, up to eight within 2 eV were run in every method. A d-block atom was also run from every high-spin filling of its s and d orbitals, and of their hybrids. Under about 100 eV, Hartree–Fock then made a like search of its own for the pair, and gives the lower of its two results. MP2 and CCSD(T) weren't run on that search's states.", "correlated_methods": "CCSD(T) is unrestricted MP2 in the triple-zeta basis, plus the difference between CCSD(T) and MP2 in the double-zeta one, without its highest empty orbitals. For the pair it's the lowest over the configurations that are lowest in r²SCAN, ωB97M-V or MP2. A run with an amplitude over 0.6 has broken down, and isn't counted, for the pair or for an atom. CCSD(T) also needs the same Hartree–Fock determinant in both bases. So under 100 eV it isn't given where a jump in the difference between their MP2 correlation energies suggests otherwise, as at about 0.2% of points. MP2 and CCSD(T) correlate the outer 30 of the 86 electrons, and are given only at distances where a gap still lies between those and the rest. In MP2 tests of four heavy pairs that freeze shallow shells, that raised the repulsion by up to 4% at 20 to 110 eV, and by up to 16% at a few eV.", "formulas": "ZBL, Kr–C and Molière aren't calculations of this pair. They're the general screened Coulomb formulas that simulators of sputtering and implantation use, with the last two on Firsov's screening length, as in SDTrimSP's manual (Mutzke et al., report IPP 2019-02).", "numerical_checks": "A sample of 89 pairs was searched again, about twice as widely. Atoms with open d shells are the hardest to search, and there is one such atom in 39 of those pairs, and two in 14. Of the sample's 1845 distances, the second search was over 0.05 eV lower at 5 (at worst by 0.08 eV, for Mg–La at 2.2 Å, or 4% of its energy of 2.11 eV), and the first at 4 (at worst by 0.12 eV, for Br–Zr at 2 Å, or 7.1% of its energy of -1.67 eV). At 24 test geometries of 12 pairs, a much finer grid, exact integrals on the same density, and dropping fewer nearly dependent functions each moved r²SCAN's repulsion by at most 0.004 eV, and at most 0.7%.", "lab_check": "This sort of pair hasn't been checked against measurements, which we have only for pairs of noble gases. Pairs of noble gases missed our check against 26 curves of 14 pairs, which were fitted to the scattering of fast beams between 1954 and 1974, and mostly come from one review (Leonas, Sov. Phys. Usp. 15, 266 (1973)). At the middles of those curves, from 0.4 to 78 eV, r²SCAN's closest approach is off by a mean 5.4% (the mark was 5%, the signed mean is +3.7% and the worst 13%), CCSD(T)'s by 5.4% and the ZBL formula's by 9.7%. In its changes between pairs, of a mean 0.61 Å, r²SCAN is off by 21% (the mark was a third), with the right sign in 219 of the 222 over 0.1 Å.", "doubts": ["Some of these results are doubtful; see the notes after them."], "free_atoms_in_r²SCAN": {"P": {"spin": 3, "highest_filled_level_eV": -6.68}, "Lu": {"spin": 1, "highest_filled_level_eV": -2.62}}, "energies_eV": [{"distance_Å": 0.25, "r²SCAN": 9972.5, "LDA": 9958.6, "PBE0": 9969.1, "ωB97M-V": 9973.3, "Hartree–Fock": 9970.0, "ZBL": 10763.8, "Kr–C": 10156.0, "Molière": 10262.0}, {"distance_Å": 0.3, "r²SCAN": 6317.2, "LDA": 6306.2, "PBE0": 6314.8, "ωB97M-V": 6318.2, "Hartree–Fock": 6314.8, "ZBL": 6949.5, "Kr–C": 6563.5, "Molière": 6897.3}, {"distance_Å": 0.35, "r²SCAN": 4213.2, "LDA": 4203.5, "PBE0": 4211.7, "ωB97M-V": 4214.6, "Hartree–Fock": 4213.7, "ZBL": 4685.5, "Kr–C": 4419.7, "Molière": 4849.1}, {"distance_Å": 0.4, "r²SCAN": 2926.5, "LDA": 2917.7, "PBE0": 2925.5, "ωB97M-V": 2928.2, "Hartree–Fock": 2929.2, "ZBL": 3267.8, "Kr–C": 3071.6, "Molière": 3517.5}, {"distance_Å": 0.45, "r²SCAN": 2083.7, "LDA": 2075.7, "PBE0": 2082.8, "ωB97M-V": 2085.3, "Hartree–Fock": 2086.9, "MP2": 2088.4, "CCSD(T)": 2088.9, "ZBL": 2341.9, "Kr–C": 2189.7, "Molière": 2609.4}, {"distance_Å": 0.5, "r²SCAN": 1503.0, "LDA": 1496.1, "PBE0": 1502.4, "ωB97M-V": 1504.5, "Hartree–Fock": 1506.3, "MP2": 1506.0, "CCSD(T)": 1506.5, "ZBL": 1715.9, "Kr–C": 1594.3, "Molière": 1967.8}, {"distance_Å": 0.6, "r²SCAN": 817.1, "LDA": 811.7, "PBE0": 816.8, "ωB97M-V": 818.2, "Hartree–Fock": 819.9, "MP2": 817.7, "CCSD(T)": 818.7, "ZBL": 970.4, "Kr–C": 889.3, "Molière": 1158.9}, {"distance_Å": 0.7, "r²SCAN": 478.8, "LDA": 474.7, "PBE0": 479.1, "ωB97M-V": 480.1, "Hartree–Fock": 482.6, "MP2": 479.4, "CCSD(T)": 480.5, "ZBL": 578.3, "Kr–C": 522.7, "Molière": 704.6}, {"distance_Å": 0.8, "r²SCAN": 296.5, "LDA": 292.9, "PBE0": 297.0, "ωB97M-V": 297.8, "Hartree–Fock": 301.6, "MP2": 296.7, "CCSD(T)": 298.4, "ZBL": 358.3, "Kr–C": 319.5, "Molière": 438.0}, {"distance_Å": 0.9, "r²SCAN": 187.7, "LDA": 184.6, "PBE0": 188.4, "ωB97M-V": 189.0, "Hartree–Fock": 193.5, "MP2": 187.8, "CCSD(T)": 189.7, "ZBL": 228.8, "Kr–C": 201.0, "Molière": 276.7}, {"distance_Å": 1.0, "r²SCAN": 118.7, "LDA": 116.3, "PBE0": 119.6, "ωB97M-V": 120.2, "Hartree–Fock": 124.4, "MP2": 118.9, "CCSD(T)": 120.7, "ZBL": 149.7, "Kr–C": 129.3, "Molière": 177.0}, {"distance_Å": 1.1, "r²SCAN": 74.99, "LDA": 72.93, "PBE0": 75.79, "ωB97M-V": 76.24, "Hartree–Fock": 80.25, "MP2": 75.02, "CCSD(T)": 76.7, "ZBL": 100.1, "Kr–C": 84.5, "Molière": 114.4}, {"distance_Å": 1.2, "r²SCAN": 47.78, "LDA": 45.5, "PBE0": 48.24, "ωB97M-V": 48.28, "Hartree–Fock": 52.52, "MP2": 47.31, "CCSD(T)": 48.73, "ZBL": 68.23, "Kr–C": 55.95, "Molière": 74.56}, {"distance_Å": 1.3, "r²SCAN": 30.52, "LDA": 28.4, "PBE0": 30.81, "ωB97M-V": 30.81, "Hartree–Fock": 34.79, "MP2": 30.04, "CCSD(T)": 31.24, "ZBL": 47.29, "Kr–C": 37.42, "Molière": 48.93}, {"distance_Å": 1.4, "r²SCAN": 19.49, "LDA": 17.62, "PBE0": 19.79, "ωB97M-V": 19.76, "Hartree–Fock": 23.42, "MP2": 19.35, "CCSD(T)": 20.2, "ZBL": 33.3, "Kr–C": 25.22, "Molière": 32.3}, {"distance_Å": 1.5, "r²SCAN": 12.11, "LDA": 10.59, "PBE0": 12.5, "ωB97M-V": 12.55, "Hartree–Fock": 15.72, "MP2": 12.18, "CCSD(T)": 12.98, "ZBL": 23.78, "Kr–C": 17.11, "Molière": 21.43}, {"distance_Å": 1.6, "r²SCAN": 6.963, "LDA": 5.652, "PBE0": 7.37, "ωB97M-V": 7.493, "Hartree–Fock": 10.44, "MP2": 7.155, "CCSD(T)": 7.914, "ZBL": 17.21, "Kr–C": 11.67, "Molière": 14.28}, {"distance_Å": 1.8, "r²SCAN": 0.747, "LDA": -0.4, "PBE0": 1.064, "ωB97M-V": 1.228, "Hartree–Fock": 3.943, "MP2": 0.681, "CCSD(T)": 1.436, "ZBL": 9.335, "Kr–C": 5.503, "Molière": 6.417}, {"distance_Å": 2.0, "r²SCAN": -2.108, "LDA": -3.147, "PBE0": -1.865, "ωB97M-V": -1.657, "Hartree–Fock": 0.615, "MP2": -2.212, "CCSD(T)": -1.614, "ZBL": 5.266, "Kr–C": 2.629, "Molière": 2.919}, {"distance_Å": 2.2, "r²SCAN": -3.032, "LDA": -4.024, "PBE0": -2.837, "ωB97M-V": -2.611, "Hartree–Fock": -0.683, "MP2": -3.157, "CCSD(T)": -2.707, "ZBL": 3.065, "Kr–C": 1.27, "Molière": 1.341}], "closest_approach": {"about": "The turning point of a head-on collision with that energy in the centre-of-mass frame, by interpolating each method's energies.", "values": [{"energy_eV": 1, "distance_Å": {"r²SCAN": 1.788, "LDA": 1.738, "PBE0": 1.803, "ωB97M-V": 1.811, "Hartree–Fock": 1.965, "MP2": 1.785, "CCSD(T)": 1.821, "ZBL": 2.643, "Kr–C": 2.266, "Molière": 2.276}, "formulas'_errors_in_%_of_r²SCAN's_distance": {"ZBL": 47.9, "Kr–C": 26.8, "Molière": 27.3}, "of_the_methods_but_Hartree–Fock": {"spread_in_%_of_r²SCAN's_distance": 4.6, "against_ZBL": "all stop the atoms closer together"}}, {"energy_eV": 3, "distance_Å": {"r²SCAN": 1.709, "LDA": 1.67, "PBE0": 1.721, "ωB97M-V": 1.726, "Hartree–Fock": 1.843, "MP2": 1.71, "CCSD(T)": 1.736, "ZBL": 2.208, "Kr–C": 1.964, "Molière": 1.993}, "formulas'_errors_in_%_of_r²SCAN's_distance": {"ZBL": 29.2, "Kr–C": 14.9, "Molière": 16.6}, "of_the_methods_but_Hartree–Fock": {"spread_in_%_of_r²SCAN's_distance": 3.9, "against_ZBL": "all stop the atoms closer together"}}, {"energy_eV": 10, "distance_Å": {"r²SCAN": 1.537, "LDA": 1.51, "PBE0": 1.545, "ωB97M-V": 1.546, "Hartree–Fock": 1.61, "MP2": 1.54, "CCSD(T)": 1.555, "ZBL": 1.777, "Kr–C": 1.641, "Molière": 1.689}, "formulas'_errors_in_%_of_r²SCAN's_distance": {"ZBL": 15.6, "Kr–C": 6.8, "Molière": 9.9}, "of_the_methods_but_Hartree–Fock": {"spread_in_%_of_r²SCAN's_distance": 2.9, "against_ZBL": "all stop the atoms closer together"}}, {"energy_eV": 30, "distance_Å": {"r²SCAN": 1.304, "LDA": 1.288, "PBE0": 1.306, "ωB97M-V": 1.306, "Hartree–Fock": 1.337, "MP2": 1.3, "CCSD(T)": 1.309, "ZBL": 1.431, "Kr–C": 1.356, "Molière": 1.418}, "formulas'_errors_in_%_of_r²SCAN's_distance": {"ZBL": 9.7, "Kr–C": 4.0, "Molière": 8.7}, "of_the_methods_but_Hartree–Fock": {"spread_in_%_of_r²SCAN's_distance": 1.6, "against_ZBL": "all stop the atoms closer together"}}, {"energy_eV": 100, "distance_Å": {"r²SCAN": 1.037, "LDA": 1.032, "PBE0": 1.039, "ωB97M-V": 1.04, "Hartree–Fock": 1.05, "MP2": 1.038, "CCSD(T)": 1.042, "ZBL": 1.1, "Kr–C": 1.06, "Molière": 1.131}, "formulas'_errors_in_%_of_r²SCAN's_distance": {"ZBL": 6.1, "Kr–C": 2.2, "Molière": 9.1}, "of_the_methods_but_Hartree–Fock": {"spread_in_%_of_r²SCAN's_distance": 0.9, "against_ZBL": "all stop the atoms closer together"}}, {"energy_eV": 300, "distance_Å": {"r²SCAN": 0.797, "LDA": 0.795, "PBE0": 0.798, "ωB97M-V": 0.798, "Hartree–Fock": 0.801, "MP2": 0.798, "CCSD(T)": 0.799, "ZBL": 0.839, "Kr–C": 0.813, "Molière": 0.882}, "formulas'_errors_in_%_of_r²SCAN's_distance": {"ZBL": 5.2, "Kr–C": 2.0, "Molière": 10.6}, "of_the_methods_but_Hartree–Fock": {"spread_in_%_of_r²SCAN's_distance": 0.5, "against_ZBL": "all stop the atoms closer together"}}, {"energy_eV": 1000, "distance_Å": {"r²SCAN": 0.565, "LDA": 0.564, "PBE0": 0.565, "ωB97M-V": 0.566, "Hartree–Fock": 0.566, "MP2": 0.566, "CCSD(T)": 0.566, "ZBL": 0.594, "Kr–C": 0.579, "Molière": 0.629}, "formulas'_errors_in_%_of_r²SCAN's_distance": {"ZBL": 5.1, "Kr–C": 2.4, "Molière": 11.3}, "of_the_methods_but_Hartree–Fock": {"spread_in_%_of_r²SCAN's_distance": 0.2, "against_ZBL": "all stop the atoms closer together"}}, {"energy_eV": 3000, "distance_Å": {"r²SCAN": 0.3965, "LDA": 0.3961, "PBE0": 0.3964, "ωB97M-V": 0.3966, "Hartree–Fock": 0.3966, "ZBL": 0.4125, "Kr–C": 0.4034, "Molière": 0.4262}, "formulas'_errors_in_%_of_r²SCAN's_distance": {"ZBL": 4.0, "Kr–C": 1.7, "Molière": 7.5}, "of_the_methods_but_Hartree–Fock": {"spread_in_%_of_r²SCAN's_distance": 0.1, "against_ZBL": "all stop the atoms closer together"}}]}, "momentum_transfer_cross_section": {"about": "The classical scattering integral of 1 − cos θ over the impact area, at that energy in the centre-of-mass frame, by our own quadrature. A calculated curve counts only where it's positive, so the pair's attraction is left out. The nuclear stopping is the energy that the moving atom loses to one at rest, integrated over the impact area, and so is that area times half its loss in a head-on collision. It's for the elements' mean masses, and leaves out electronic stopping.", "values": [{"energy_eV": 100, "area_Å²": {"r²SCAN": 3.94, "LDA": 3.89, "PBE0": 3.95, "ωB97M-V": 3.95, "Hartree–Fock": 4.04, "MP2": 3.93, "CCSD(T)": 3.96, "ZBL": 4.46, "Kr–C": 4.11, "Molière": 4.62}, "formulas'_errors_in_%_of_r²SCAN's_area": {"ZBL": 13.3, "Kr–C": 4.5, "Molière": 17.3}, "nuclear_stopping": {"P on Lu": {"energy_in_the_laboratory_eV": 118, "eV_Å²": {"r²SCAN": 118.0, "ZBL": 134.0}}, "Lu on P": {"energy_in_the_laboratory_eV": 665, "eV_Å²": {"r²SCAN": 669.0, "ZBL": 758.0}}}}, {"energy_eV": 300, "area_Å²": {"r²SCAN": 2.42, "LDA": 2.41, "PBE0": 2.43, "ωB97M-V": 2.43, "Hartree–Fock": 2.45, "MP2": 2.43, "CCSD(T)": 2.44, "ZBL": 2.66, "Kr–C": 2.5, "Molière": 2.91}, "formulas'_errors_in_%_of_r²SCAN's_area": {"ZBL": 9.8, "Kr–C": 3.1, "Molière": 19.9}, "nuclear_stopping": {"P on Lu": {"energy_in_the_laboratory_eV": 353, "eV_Å²": {"r²SCAN": 219.0, "ZBL": 240.0}}, "Lu on P": {"energy_in_the_laboratory_eV": 1995, "eV_Å²": {"r²SCAN": 1240.0, "ZBL": 1360.0}}}}, {"energy_eV": 1000, "area_Å²": {"r²SCAN": 1.26, "LDA": 1.26, "PBE0": 1.26, "ωB97M-V": 1.26, "Hartree–Fock": 1.26, "MP2": 1.26, "CCSD(T)": 1.26, "ZBL": 1.39, "Kr–C": 1.32, "Molière": 1.57}, "formulas'_errors_in_%_of_r²SCAN's_area": {"ZBL": 10.6, "Kr–C": 4.7, "Molière": 24.2}, "nuclear_stopping": {"P on Lu": {"energy_in_the_laboratory_eV": 1177, "eV_Å²": {"r²SCAN": 379.0, "ZBL": 419.0}}, "Lu on P": {"energy_in_the_laboratory_eV": 6649, "eV_Å²": {"r²SCAN": 2140.0, "ZBL": 2370.0}}}}, {"energy_eV": 3000, "area_Å²": {"r²SCAN": 0.645, "LDA": 0.644, "PBE0": 0.645, "ωB97M-V": 0.645, "Hartree–Fock": 0.645, "ZBL": 0.702, "Kr–C": 0.67, "Molière": 0.773}, "formulas'_errors_in_%_of_r²SCAN's_area": {"ZBL": 8.8, "Kr–C": 3.8, "Molière": 19.8}, "nuclear_stopping": {"P on Lu": {"energy_in_the_laboratory_eV": 3531, "eV_Å²": {"r²SCAN": 582.0, "ZBL": 633.0}}, "Lu on P": {"energy_in_the_laboratory_eV": 19947, "eV_Å²": {"r²SCAN": 3290.0, "ZBL": 3580.0}}}}]}, "electronic_states": {"about": "In r²SCAN. The screening is the energy as a share of the bare nuclei's repulsion. The spin is the excess of electrons with one spin over those with the other, or 2S. Where S² is well over S(S + 1), the determinant mixes several spin states, and its spin needn't be the true ground state's. Other methods' spins are given where their lowest configuration's differs. A dipole is positive if the second atom's end is. The next configuration's energy is over the lowest's, and is given only where one that was run lies within 1 eV. It has to differ in its numbers of σ, π, δ or φ electrons, or of doubly filled orbitals.", "values": [{"distance_Å": 0.25, "screening": 0.163, "electrons": "32 σ, 34 π, 16 δ, 4 φ", "spin": 2, "S²": 2.06, "highest_filled_level_eV": -4.49, "dipole_D": 2.39, "starts_tried": 10}, {"distance_Å": 0.3, "screening": 0.124, "electrons": "32 σ, 34 π, 16 δ, 4 φ", "spin": 2, "S²": 2.07, "highest_filled_level_eV": -5.1, "dipole_D": 0.95, "starts_tried": 13}, {"distance_Å": 0.35, "screening": 0.0962, "electrons": "32 σ, 34 π, 16 δ, 4 φ", "spin": 2, "S²": 2.04, "highest_filled_level_eV": -4.9, "dipole_D": -0.22, "starts_tried": 12}, {"distance_Å": 0.4, "screening": 0.0763, "electrons": "31 σ, 35 π, 16 δ, 4 φ", "spin": 2, "S²": 2.0, "highest_filled_level_eV": -3.68, "dipole_D": 2.05, "next_configuration_eV": 0.22, "starts_tried": 17}, {"distance_Å": 0.45, "screening": 0.0611, "electrons": "31 σ, 35 π, 16 δ, 4 φ", "spin": 2, "S²": 2.0, "highest_filled_level_eV": -4.15, "dipole_D": 0.02, "spin_in_other_methods": {"MP2": 0, "CCSD(T)": 0}, "next_configuration_eV": 0.76, "starts_tried": 18}, {"distance_Å": 0.5, "screening": 0.049, "electrons": "31 σ, 35 π, 16 δ, 4 φ", "spin": 2, "S²": 2.01, "highest_filled_level_eV": -3.69, "dipole_D": 1.69, "next_configuration_eV": 0.72, "starts_tried": 19}, {"distance_Å": 0.6, "screening": 0.032, "electrons": "32 σ, 34 π, 16 δ, 4 φ", "spin": 2, "S²": 2.01, "highest_filled_level_eV": -4.87, "dipole_D": 2.78, "next_configuration_eV": 1.0, "starts_tried": 19}, {"distance_Å": 0.7, "screening": 0.0219, "electrons": "32 σ, 35 π, 15 δ, 4 φ", "spin": 2, "S²": 2.01, "highest_filled_level_eV": -4.3, "dipole_D": 3.34, "next_configuration_eV": 0.23, "starts_tried": 22}, {"distance_Å": 0.8, "screening": 0.0155, "electrons": "32 σ, 36 π, 14 δ, 4 φ", "spin": 2, "S²": 2.01, "highest_filled_level_eV": -4.44, "dipole_D": 3.5, "next_configuration_eV": 0.64, "starts_tried": 20}, {"distance_Å": 0.9, "screening": 0.011, "electrons": "32 σ, 36 π, 14 δ, 4 φ", "spin": 2, "S²": 2.01, "highest_filled_level_eV": -3.36, "dipole_D": 3.39, "next_configuration_eV": 0.57, "starts_tried": 21}, {"distance_Å": 1.0, "screening": 0.00774, "electrons": "33 σ, 36 π, 13 δ, 4 φ", "spin": 2, "S²": 2.01, "highest_filled_level_eV": -3.88, "dipole_D": 1.63, "next_configuration_eV": 0.45, "starts_tried": 18}, {"distance_Å": 1.1, "screening": 0.00538, "electrons": "33 σ, 36 π, 13 δ, 4 φ", "spin": 2, "S²": 2.01, "highest_filled_level_eV": -3.69, "dipole_D": 1.85, "spin_in_other_methods": {"ωB97M-V": 0, "CCSD(T)": 0}, "next_configuration_eV": 0.7, "starts_tried": 16}, {"distance_Å": 1.2, "screening": 0.00374, "electrons": "33 σ, 36 π, 13 δ, 4 φ", "spin": 2, "S²": 2.01, "highest_filled_level_eV": -3.21, "dipole_D": 1.89, "spin_in_other_methods": {"LDA": 0, "PBE0": 0, "ωB97M-V": 0, "Hartree–Fock": 0, "MP2": 0, "CCSD(T)": 0}, "next_configuration_eV": 0.1, "starts_tried": 15}, {"distance_Å": 1.3, "screening": 0.00259, "electrons": "34 σ, 36 π, 12 δ, 4 φ", "spin": 0, "S²": 0.0, "highest_filled_level_eV": -4.0, "dipole_D": 0.47, "next_configuration_eV": 0.34, "starts_tried": 12}, {"distance_Å": 1.4, "screening": 0.00178, "electrons": "34 σ, 36 π, 12 δ, 4 φ", "spin": 0, "S²": 0.33, "highest_filled_level_eV": -4.06, "dipole_D": -0.17, "next_configuration_eV": 0.28, "starts_tried": 12}, {"distance_Å": 1.5, "screening": 0.00118, "electrons": "34 σ, 36 π, 12 δ, 4 φ", "spin": 0, "S²": 0.66, "highest_filled_level_eV": -4.18, "dipole_D": 0.42, "spin_in_other_methods": {"Hartree–Fock": 2}, "next_configuration_eV": 0.09, "starts_tried": 15}, {"distance_Å": 1.6, "screening": 0.000726, "electrons": "34 σ, 36 π, 12 δ, 4 φ", "spin": 0, "S²": 0.6, "highest_filled_level_eV": -4.16, "dipole_D": 1.43, "spin_in_other_methods": {"Hartree–Fock": 2}, "next_configuration_eV": 0.14, "starts_tried": 14}, {"distance_Å": 1.8, "screening": 8.77e-05, "electrons": "34 σ, 36 π, 12 δ, 4 φ", "spin": 0, "S²": 0.07, "highest_filled_level_eV": -4.34, "dipole_D": 3.53, "next_configuration_eV": 0.47, "starts_tried": 14}, {"distance_Å": 2.0, "screening": -0.000275, "electrons": "34 σ, 36 π, 12 δ, 4 φ", "spin": 0, "S²": 0.0, "highest_filled_level_eV": -4.76, "dipole_D": 5.26, "next_configuration_eV": 0.7, "starts_tried": 14}, {"distance_Å": 2.2, "screening": -0.000435, "electrons": "34 σ, 36 π, 12 δ, 4 φ", "spin": 0, "S²": 0.0, "highest_filled_level_eV": -4.54, "dipole_D": 6.33, "next_configuration_eV": 0.5, "starts_tried": 15}]}, "convergence_with_the_basis": [{"distance_Å": 0.4, "r²SCAN_eV": {"double_zeta": 2963.0, "triple_zeta": 2926.5, "quadruple_zeta": 2922.1}, "triple_over_quadruple_in_%": 0.1}, {"distance_Å": 0.8, "r²SCAN_eV": {"double_zeta": 300.9, "triple_zeta": 296.5, "quadruple_zeta": 295.8}, "triple_over_quadruple_in_%": 0.2}, {"distance_Å": 1.3, "r²SCAN_eV": {"double_zeta": 30.7, "triple_zeta": 30.52, "quadruple_zeta": 30.36}, "triple_over_quadruple_in_%": 0.5}, {"distance_Å": 1.6, "r²SCAN_eV": {"double_zeta": 7.055, "triple_zeta": 6.963, "quadruple_zeta": 6.932}, "triple_over_quadruple_in_%": 0.4}], "against_VASP": {"about": "How close VASP's PAW files can come. These are other runs than those above: r²SCAN without spin and with Fermi smearing of 0.3 eV, for the pair and its atoms, so that both codes treat spin and occupations alike. The values are free energies. VASP had its PBE-made files, a cubic box of 11 Å and the stated cutoff. Its error is against PySCF with all electrons, and includes those of its frozen cores, its overlapping spheres, its cutoff and its box, and that of PySCF's basis. The box's reached 3.5% in tests with Cs, at 3 eV. VASP's error is given as a percentage only where the all-electron repulsion is over 3 eV. A null is a run that didn't converge or finish, as VASP's may not where its spheres overlap far.", "values": [{"distance_Å": 0.9, "all_electrons_eV": 186.7, "VASP_eV": {"P and Lu_3 at 400 eV": 81.39, "P and Lu at 400 eV": 120.5, "P_h and Lu at 900 eV": 115.3}, "error_in_%": {"P and Lu_3 at 400 eV": -56.4, "P and Lu at 400 eV": -35.5, "P_h and Lu at 900 eV": -38.2}}, {"distance_Å": 1.0, "all_electrons_eV": 117.8, "VASP_eV": {"P and Lu_3 at 400 eV": 56.66, "P and Lu at 400 eV": 74.84, "P_h and Lu at 900 eV": 79.06}, "error_in_%": {"P and Lu_3 at 400 eV": -51.9, "P and Lu at 400 eV": -36.5, "P_h and Lu at 900 eV": -32.9}}, {"distance_Å": 1.1, "all_electrons_eV": 74.08, "VASP_eV": {"P and Lu_3 at 400 eV": 40.55, "P and Lu at 400 eV": 49.2, "P_h and Lu at 900 eV": 56.29}, "error_in_%": {"P and Lu_3 at 400 eV": -45.3, "P and Lu at 400 eV": -33.6, "P_h and Lu at 900 eV": -24.0}}, {"distance_Å": 1.2, "all_electrons_eV": 46.64, "VASP_eV": {"P and Lu_3 at 400 eV": 29.53, "P and Lu at 400 eV": 33.69, "P_h and Lu at 900 eV": 39.87}, "error_in_%": {"P and Lu_3 at 400 eV": -36.7, "P and Lu at 400 eV": -27.8, "P_h and Lu at 900 eV": -14.5}}, {"distance_Å": 1.3, "all_electrons_eV": 29.4, "VASP_eV": {"P and Lu_3 at 400 eV": 21.54, "P and Lu at 400 eV": 23.42, "P_h and Lu at 900 eV": 27.55}, "error_in_%": {"P and Lu_3 at 400 eV": -26.7, "P and Lu at 400 eV": -20.3, "P_h and Lu at 900 eV": -6.3}}, {"distance_Å": 1.4, "all_electrons_eV": 18.39, "VASP_eV": {"P and Lu_3 at 400 eV": 15.36, "P and Lu at 400 eV": 16.02, "P_h and Lu at 900 eV": 18.31}, "error_in_%": {"P and Lu_3 at 400 eV": -16.5, "P and Lu at 400 eV": -12.9, "P_h and Lu at 900 eV": -0.5}}, {"distance_Å": 1.5, "all_electrons_eV": 11.04, "VASP_eV": {"P and Lu_3 at 400 eV": 10.2, "P and Lu at 400 eV": 10.33, "P_h and Lu at 900 eV": 11.39}, "error_in_%": {"P and Lu_3 at 400 eV": -7.7, "P and Lu at 400 eV": -6.5, "P_h and Lu at 900 eV": 3.1}}, {"distance_Å": 1.6, "all_electrons_eV": 5.892, "VASP_eV": {"P and Lu_3 at 400 eV": 5.825, "P and Lu at 400 eV": 5.822, "P_h and Lu at 900 eV": 6.221}, "error_in_%": {"P and Lu_3 at 400 eV": -1.1, "P and Lu at 400 eV": -1.2, "P_h and Lu at 900 eV": 5.6}}, {"distance_Å": 1.8, "all_electrons_eV": -0.324, "VASP_eV": {"P and Lu_3 at 400 eV": -0.229, "P and Lu at 400 eV": -0.228, "P_h and Lu at 900 eV": -0.174}}, {"distance_Å": 2.0, "all_electrons_eV": -3.171, "VASP_eV": {"P and Lu_3 at 400 eV": -3.168, "P and Lu at 400 eV": -3.111, "P_h and Lu at 900 eV": -3.09}}, {"distance_Å": 2.2, "all_electrons_eV": -4.196, "VASP_eV": {"P and Lu_3 at 400 eV": -4.211, "P and Lu at 400 eV": -4.152, "P_h and Lu at 900 eV": -4.145}}]}, "notes_on_the_results": {"doubts": ["At 1.4 Å a coupled-cluster amplitude is over 0.25, so one determinant describes the pair poorly, and MP2 and CCSD(T) are less sure there."]}, "run_times": ["a free atom's levels in PySCF, in r²SCAN and then Hartree–Fock, to choose its frozen core, 2 runs (1 atoms): 3 to 18 s each on 16 vCPUs (AMD EPYC).", "all-electron runs of a free atom in PySCF: a search of its configurations in r²SCAN, and then LDA, PBE0, ωB97M-V, Hartree–Fock, MP2 and CCSD(T), 2 runs (1 atoms): 6 to 193 s each on 16 vCPUs (AMD EPYC).", "all-electron runs of the pair at each distance in PySCF: a search of its configurations in r²SCAN, and then LDA, PBE0, ωB97M-V, Hartree–Fock, MP2 and CCSD(T) (2 atoms): 5,132 s on 32 vCPUs (Intel Xeon).", "a search of the pair's configurations, in all-electron Hartree–Fock in PySCF (2 atoms): 4,378 s on 16 vCPUs (Intel Xeon).", "all-electron runs of a free atom in PySCF, from each high-spin filling of its s and d orbitals: r²SCAN, LDA, PBE0, ωB97M-V, Hartree–Fock, MP2 and CCSD(T) (1 atoms): 280 s on 16 vCPUs (AMD EPYC).", "all-electron r²SCAN single points without spin in PySCF, of the pair and its atoms (2 atoms): 253 s on 16 vCPUs (AMD EPYC)."]}